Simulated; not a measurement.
{"formula": "Y6FeGe2", "space_group": "P-62m", "property": "orbital make-up of the electronic states", "method": {"name": "r²SCAN, with Löwdin's projections of the states", "program": "our DFT code", "known_error": "In our tests on 61 crystals, our DFT code and VASP agreed within 0.05 eV on a centre and 1 point on a share nine times in ten, but another choice of orbitals often changes a share by 10 to 60% of itself, and typically moves a centre by 0.1 eV, or by 0.3 for an early metal's d and 0.7 for a metal's p."}, "notes": ["Our DFT code projects the states on free atoms' orbitals, made orthogonal by Löwdin's method, and our own script averages over energy, so counts and shares are approximate.", "A shell's centre is the mean energy of the middle 80% of its filled states, over all its element's atoms, and its marks are the means around their 10% and 90% points. Its count includes its share of the bonds, so a formally empty shell has one too.", "Energies are from the Fermi level, and states are counted down to −12 eV, or −17 for Y 4d, Ge 4s and Ge 4p. A shell may have gaps between its marks, so its centre is a mean and needn't be a level. Weight in a distant band can pull a mark far out, and the centre too.", "Densities of states are of both spins, and are converged to about 5%, except beside narrow peaks and in dips. Those at the Fermi level are averaged over about 0.1 eV, so beside a steep edge they take in its tail.", "The rest of the states lies in shells that aren't named, such as most elements' outer s, or in no orbital, as between the atoms. Most metals' empty p shells aren't projected on, so their neighbours' counts and shares take in part of that weight.", "The d shell of Y is wide enough to take in part of the neighbours' states, so its weight in the filled states and at the Fermi level can be too high.", "The remaining notes are on the crystal's structure and ground state.", "r²SCAN puts the magnetic metals Cr, Fe and Co too low in energy beside many of their compounds, so one that has been made can seem unstable, most of all where that element is among its competing phases.", "r²SCAN can give a metal moments that are too large, or that the real one lacks, and can choose the wrong order."], "structure": {"cell": {"a": 7.867, "c": 4.309}, "sites": [["Y", "3f", 0.4124, 0, 0], ["Y", "3g", 0.7515, 0, 0.5], ["Fe", "1a", 0, 0, 0], ["Ge", "2d", "1/3", "2/3", 0.5]], "relaxed_in": "r²SCAN", "starting_structure": "a calculated one from the Alexandria database"}, "values": {"filled_shells": {"Y 4d": {"electrons_per_atom": 2.0, "centre_eV": -1.5, "lower_mark_eV": -4.3, "upper_mark_eV": -0.3}, "Fe 3d": {"electrons_per_atom": 6.6, "centre_eV": -2.67, "lower_mark_eV": -3.4, "upper_mark_eV": -0.7}, "Ge 4s": {"electrons_per_atom": 1.4, "centre_eV": -8.25, "lower_mark_eV": -8.6, "upper_mark_eV": -7.0}, "Ge 4p": {"electrons_per_atom": 3.3, "centre_eV": -2.02, "lower_mark_eV": -3.3, "upper_mark_eV": -0.8}}, "states_at_the_fermi_level_per_eV_per_atom": 0.48, "mean_states_per_eV_per_atom_in_ranges_from_the_fermi_level": {"−1.5 to 0 eV": 0.9, "−0.3 to 0 eV": 0.63, "0 to 0.3 eV": 0.45, "0 to 1.5 eV": 0.96}, "shares_at_the_fermi_level_percent": {"Y 4d": 74, "Ge 4p": 7, "Fe 3d": 6, "the rest": 12}, "states_at_the_fermi_level_per_eV_per_atom_of_its_element": {"Y 4d": 0.53, "Fe 3d": 0.27, "Ge 4s": 0.008, "Ge 4p": 0.15}}, "ground_state": {"method": "r²SCAN", "program": "our DFT code", "energy_above_hull_meV_per_atom": 65, "magnetic_order": "ferrimagnetic"}, "notes_on_the_results": {"notes": ["Within 1.5 eV of the Fermi level the density of states, per eV and atom and averaged over about 0.1 eV, is highest (1.60) at +0.90 eV. It stays above half of that from +0.48 to +1.33 eV. Within 1.5 eV of the Fermi level it is lowest (0.36) at +0.35 eV."]}, "run_times": {"this_property": ["Our DFT code, r²SCAN single point with density of states (9 atoms, 200 k-points, 1,500-point k-mesh for the density of states, spin-polarised): 55 s on 16 vCPUs (AMD EPYC)."]}}